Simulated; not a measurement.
{"series": "Guests in place of Mo at the coincidence interface of tetragonal MoSi2(110) with Ti(0001)", "what_changes": "the guest", "about": "These values are gathered from the members' own records, and the series may have further members that aren't given here. A pair of members is compared in the methods that have both. The methods disagree on it if two put it in opposite orders, each by more than any stated margin, and it's otherwise too close to tell if one is within that margin. Signs are counted likewise. A percentage is null where the mean size is within the margin. Agreement between methods doesn't show that they're right.", "quantities": [{"quantity": "segregation energy, in eV: the guest's lowest form at the interface less its lowest in the bulk, so negative where it's bound", "methods_and_checks": [{"for": ["Al in place of Mo", "Si in place of Mo", "P in place of Mo", "S in place of Mo", "Cl in place of Mo", "Cu in place of Mo"], "about": "r²SCAN relaxations, from a learned potential's search, with the other methods as single points on those structures, scaled to their own lattices. They're at 0 K, with one guest in a small periodic cell. A guest is kept to its named sort of site, in the bulk too, though it may prefer another. In our tests on 6 cases at interfaces, twice the area moved the lowest segregation energy by 0.04 eV on average (8% of the mean size, and at most 0.11 eV), and the change in the work of separation by 0.07 eV on average (8% of the mean size, and at most 0.18 eV). Harder searches on other potentials found a form over 0.05 eV lower, in the bulk or at the interface, in none of 20 random cases, and on the faces in 4 of 20. None of those tests had a compound wire or SiO2. The perfect crystal's energy, from which a segregation energy counts, is corrected to a cell of 432 sites, by a method's own change there, or else by that of r²SCAN (or RPBE, for RPBE+D4). In MoSi2 and WSi2 a defect's energy can converge slowly with the cell's size. So a weak binding's sign may differ at a lower coverage. Too few measurements could be compared to pass or fail our segregation energies at interfaces. Against the only one, a loosely measured enthalpy at Al's interface with Al₂O₃, r²SCAN bound the guest too weakly, by 57% of the measured size."}, {"for": ["Mn in place of Mo"], "about": "r²SCAN relaxations, from a learned potential's search, with the other methods as single points on those structures, scaled to their own lattices. They're at 0 K, with one guest in a small periodic cell. A guest is kept to its named sort of site, in the bulk too, though it may prefer another. In our tests on 6 cases at interfaces, twice the area moved the lowest segregation energy by 0.04 eV on average (8% of the mean size, and at most 0.11 eV), and the change in the work of separation by 0.07 eV on average (8% of the mean size, and at most 0.18 eV). Harder searches on other potentials found a form over 0.05 eV lower, in the bulk or at the interface, in none of 20 random cases, and on the faces in 4 of 20. None of those tests had a compound wire or SiO2. The perfect crystal's energy, from which a segregation energy counts, is corrected to a cell of 432 sites, by a method's own change there, or else by that of r²SCAN (or RPBE, for RPBE+D4). In MoSi2 and WSi2 a defect's energy can converge slowly with the cell's size. So a weak binding's sign may differ at a lower coverage. Too few measurements could be compared to pass or fail our segregation energies at interfaces. Against the only one, a loosely measured enthalpy at Al's interface with Al₂O₃, r²SCAN bound the guest too weakly, by 57% of the measured size."}], "members": [{"member": "Al in place of Mo", "r²SCAN": -2.53, "PBEsol": -2.4, "RPBE": -2.26}, {"member": "Si in place of Mo", "r²SCAN": -4.55, "PBEsol": -4.18, "RPBE": -4.06}, {"member": "P in place of Mo", "r²SCAN": -5.23, "PBEsol": -4.75, "RPBE": -4.49}, {"member": "S in place of Mo", "r²SCAN": -4.69, "PBEsol": -4.19, "RPBE": -3.99}, {"member": "Cl in place of Mo", "r²SCAN": -4.53, "PBEsol": -4.13, "RPBE": -3.98}, {"member": "Mn in place of Mo", "r²SCAN": -0.8, "PBEsol": -0.81, "RPBE": -0.81}, {"member": "Cu in place of Mo", "r²SCAN": -2.61, "PBEsol": -2.42, "RPBE": -2.28}], "agreement": {"margin": 0.05, "PBEsol against r²SCAN": {"on_each_member's_sign": {"agree": 7, "disagree": 0}, "on_each_pair's_order": {"agree": 18, "disagree": 0, "too_close_to_tell": 3}, "mean_difference": 0.294, "mean_absolute_difference_as_percent_of_the_mean_size": 8.3, "mean_absolute_difference_in_changes_between_members_as_percent_of_their_mean_size": 12.5}, "RPBE against r²SCAN": {"on_each_member's_sign": {"agree": 7, "disagree": 0}, "on_each_pair's_order": {"agree": 17, "disagree": 1, "too_close_to_tell": 3}, "mean_difference": 0.439, "mean_absolute_difference_as_percent_of_the_mean_size": 12.4, "mean_absolute_difference_in_changes_between_members_as_percent_of_their_mean_size": 17.0}}}, {"quantity": "change in the ideal work of separation, in eV for each guest, when the interface is parted into two free faces, with the guest on the face of the wire", "methods_and_checks": [{"for": ["Al in place of Mo", "Si in place of Mo", "P in place of Mo", "S in place of Mo", "Cl in place of Mo", "Cu in place of Mo"], "about": "r²SCAN relaxations, from a learned potential's search, with the other methods as single points on those structures, scaled to their own lattices. They're at 0 K, with one guest in a small periodic cell. A guest is kept to its named sort of site, in the bulk too, though it may prefer another. In our tests on 6 cases at interfaces, twice the area moved the lowest segregation energy by 0.04 eV on average (8% of the mean size, and at most 0.11 eV), and the change in the work of separation by 0.07 eV on average (8% of the mean size, and at most 0.18 eV). Harder searches on other potentials found a form over 0.05 eV lower, in the bulk or at the interface, in none of 20 random cases, and on the faces in 4 of 20. None of those tests had a compound wire or SiO2. This sort missed its lab check, of the sign of a guest's effect on adhesion. With the guest in the lowest form that counted on either face, r²SCAN (in some cases r²SCAN+rVV10) had the right sign in 12 of 13 cases where it lowers a measured adhesion, and in 6 of 11 where it raises one (3 of 11 before we found values on oxides' faces unsound, and stopped counting them). With the guest kept on the wire's face those were 9 of 13 and 9 of 11. Most of the measurements are loose, and a bare face can be far more reactive than a real one."}, {"for": ["Mn in place of Mo"], "about": "r²SCAN relaxations, from a learned potential's search, with the other methods as single points on those structures, scaled to their own lattices. They're at 0 K, with one guest in a small periodic cell. A guest is kept to its named sort of site, in the bulk too, though it may prefer another. In our tests on 6 cases at interfaces, twice the area moved the lowest segregation energy by 0.04 eV on average (8% of the mean size, and at most 0.11 eV), and the change in the work of separation by 0.07 eV on average (8% of the mean size, and at most 0.18 eV). Harder searches on other potentials found a form over 0.05 eV lower, in the bulk or at the interface, in none of 20 random cases, and on the faces in 4 of 20. None of those tests had a compound wire or SiO2. This sort missed its lab check, of the sign of a guest's effect on adhesion. With the guest in the lowest form that counted on either face, r²SCAN (in some cases r²SCAN+rVV10) had the right sign in 12 of 13 cases where it lowers a measured adhesion, and in 6 of 11 where it raises one (3 of 11 before we found values on oxides' faces unsound, and stopped counting them). With the guest kept on the wire's face those were 9 of 13 and 9 of 11. Most of the measurements are loose, and a bare face can be far more reactive than a real one."}], "members": [{"member": "Al in place of Mo", "note": "In r²SCAN, PBEsol and RPBE, on the faces, the cell without the guest is magnetic, and the guest can change its moments. The clean MoSi2 parts more easily within itself, so this isn't where the joint would break, and its own atoms may also gain by staying on the other face.", "r²SCAN": -0.64, "PBEsol": -0.69, "RPBE": -0.64}, {"member": "Si in place of Mo", "note": "In r²SCAN, PBEsol and RPBE, on the faces, the cell without the guest is magnetic, and the guest can change its moments. The clean MoSi2 parts more easily within itself, so this isn't where the joint would break, and its own atoms may also gain by staying on the other face.", "r²SCAN": 0.3, "PBEsol": 0.13, "RPBE": 0.16}, {"member": "P in place of Mo", "note": "In r²SCAN, PBEsol and RPBE, on the faces, the cell without the guest is magnetic, and the guest can change its moments. The clean MoSi2 parts more easily within itself, so this isn't where the joint would break, and its own atoms may also gain by staying on the other face.", "r²SCAN": -0.38, "PBEsol": -0.22, "RPBE": -0.59}, {"member": "S in place of Mo", "note": "In r²SCAN, PBEsol and RPBE, on the faces, the cell without the guest is magnetic, and the guest can change its moments. The clean MoSi2 parts more easily within itself, so this isn't where the joint would break, and its own atoms may also gain by staying on the other face.", "r²SCAN": -1.78, "PBEsol": -1.7, "RPBE": -1.99}, {"member": "Cl in place of Mo", "note": "In r²SCAN, PBEsol and RPBE, on the faces, the cell without the guest is magnetic, and the guest can change its moments. The clean MoSi2 parts more easily within itself, so this isn't where the joint would break, and its own atoms may also gain by staying on the other face.", "r²SCAN": -2.27, "PBEsol": -2.16, "RPBE": -2.45}, {"member": "Mn in place of Mo", "r²SCAN": -0.57, "PBEsol": -0.03, "RPBE": -0.16}, {"member": "Cu in place of Mo", "note": "In r²SCAN, PBEsol and RPBE, on the faces, the cell without the guest is magnetic, and the guest can change its moments. The clean MoSi2 parts more easily within itself, so this isn't where the joint would break, and its own atoms may also gain by staying on the other face.", "r²SCAN": -0.42, "PBEsol": -0.47, "RPBE": -0.42}], "agreement": {"margin": 0.05, "PBEsol against r²SCAN": {"on_each_member's_sign": {"agree": 6, "disagree": 0, "too_close_to_tell": 1}, "on_each_pair's_order": {"agree": 18, "disagree": 2, "too_close_to_tell": 1}, "mean_difference": 0.0886, "mean_absolute_difference_as_percent_of_the_mean_size": 18.2, "mean_absolute_difference_in_changes_between_members_as_percent_of_their_mean_size": 25.3}, "RPBE against r²SCAN": {"on_each_member's_sign": {"agree": 7, "disagree": 0}, "on_each_pair's_order": {"agree": 17, "disagree": 2, "too_close_to_tell": 2}, "mean_difference": -0.0471, "mean_absolute_difference_as_percent_of_the_mean_size": 18.1, "mean_absolute_difference_in_changes_between_members_as_percent_of_their_mean_size": 22.9}}}, {"quantity": "change in the ideal work of separation, in eV for each guest, when the interface is parted into two free faces, with the guest on the face of the other material", "methods_and_checks": [{"for": ["Al in place of Mo", "Si in place of Mo", "Cu in place of Mo"], "about": "r²SCAN relaxations, from a learned potential's search, with the other methods as single points on those structures, scaled to their own lattices. They're at 0 K, with one guest in a small periodic cell. A guest is kept to its named sort of site, in the bulk too, though it may prefer another. In our tests on 6 cases at interfaces, twice the area moved the lowest segregation energy by 0.04 eV on average (8% of the mean size, and at most 0.11 eV), and the change in the work of separation by 0.07 eV on average (8% of the mean size, and at most 0.18 eV). Harder searches on other potentials found a form over 0.05 eV lower, in the bulk or at the interface, in none of 20 random cases, and on the faces in 4 of 20. None of those tests had a compound wire or SiO2. This sort missed its lab check, of the sign of a guest's effect on adhesion. With the guest in the lowest form that counted on either face, r²SCAN (in some cases r²SCAN+rVV10) had the right sign in 12 of 13 cases where it lowers a measured adhesion, and in 6 of 11 where it raises one (3 of 11 before we found values on oxides' faces unsound, and stopped counting them). With the guest kept on the wire's face those were 9 of 13 and 9 of 11. Most of the measurements are loose, and a bare face can be far more reactive than a real one."}, {"for": ["Mn in place of Mo"], "about": "r²SCAN relaxations, from a learned potential's search, with the other methods as single points on those structures, scaled to their own lattices. They're at 0 K, with one guest in a small periodic cell. A guest is kept to its named sort of site, in the bulk too, though it may prefer another. In our tests on 6 cases at interfaces, twice the area moved the lowest segregation energy by 0.04 eV on average (8% of the mean size, and at most 0.11 eV), and the change in the work of separation by 0.07 eV on average (8% of the mean size, and at most 0.18 eV). Harder searches on other potentials found a form over 0.05 eV lower, in the bulk or at the interface, in none of 20 random cases, and on the faces in 4 of 20. None of those tests had a compound wire or SiO2. This sort missed its lab check, of the sign of a guest's effect on adhesion. With the guest in the lowest form that counted on either face, r²SCAN (in some cases r²SCAN+rVV10) had the right sign in 12 of 13 cases where it lowers a measured adhesion, and in 6 of 11 where it raises one (3 of 11 before we found values on oxides' faces unsound, and stopped counting them). With the guest kept on the wire's face those were 9 of 13 and 9 of 11. Most of the measurements are loose, and a bare face can be far more reactive than a real one."}], "members": [{"member": "Al in place of Mo", "note": "In r²SCAN, PBEsol and RPBE, on the faces, the cell without the guest is magnetic, and the guest can change its moments. The clean MoSi2 parts more easily within itself, so this isn't where the joint would break, and its own atoms may also gain by staying on the other face.", "r²SCAN": 0.5, "PBEsol": 0.53, "RPBE": 0.51}, {"member": "Si in place of Mo", "note": "In r²SCAN, PBEsol and RPBE, on the faces, the cell without the guest is magnetic, and the guest can change its moments. The clean MoSi2 parts more easily within itself, so this isn't where the joint would break, and its own atoms may also gain by staying on the other face.", "r²SCAN": 0.09, "PBEsol": 0.02, "RPBE": 0.09}, {"member": "Mn in place of Mo", "r²SCAN": 1.65, "PBEsol": 2.85, "RPBE": 2.21}, {"member": "Cu in place of Mo", "note": "In r²SCAN, PBEsol and RPBE, on the faces, the cell without the guest is magnetic, and the guest can change its moments. The clean MoSi2 parts more easily within itself, so this isn't where the joint would break, and its own atoms may also gain by staying on the other face.", "r²SCAN": 1.25, "PBEsol": 1.08, "RPBE": 0.76}], "agreement": {"margin": 0.05, "PBEsol against r²SCAN": {"on_each_member's_sign": {"agree": 3, "disagree": 0, "too_close_to_tell": 1}, "on_each_pair's_order": {"agree": 6, "disagree": 0}, "mean_difference": 0.248, "mean_absolute_difference_as_percent_of_the_mean_size": 42.1, "mean_absolute_difference_in_changes_between_members_as_percent_of_their_mean_size": 77.5}, "RPBE against r²SCAN": {"on_each_member's_sign": {"agree": 4, "disagree": 0}, "on_each_pair's_order": {"agree": 6, "disagree": 0}, "mean_difference": 0.02, "mean_absolute_difference_as_percent_of_the_mean_size": 30.4, "mean_absolute_difference_in_changes_between_members_as_percent_of_their_mean_size": 58.2}}}]}